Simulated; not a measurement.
{"formula": "RhAuBi6", "space_group": "C2/m", "property": "Mössbauer parameters", "of": {"nucleus": "197Au"}, "method": {"name": "r²SCAN+rVV10", "program": "dft", "known_error": "Those of linear gold(I) were 11 to 38% too small, and those of square-planar gold(III) up to 1.9 mm/s off, most of all where the measured one is near zero."}, "notes": ["Spin–orbit coupling is left out, which can move the gradients at and beside Au and Bi. In our tests it moved some heavy elements' by next to nothing, and Bi's in Bi₂Se₃ by over half.", "The line was fitted to shifts from −1.47 to +2.45 mm/s, so one outside that range may be further off."], "structure": {"cell": {"a": 13.9, "b": 9.834, "c": 9.889, "beta": 134.51}, "sites": [["Rh", "4e", 0.25, 0.25, 0], ["Au", "4f", 0.25, 0.25, 0.5], ["Bi", "4i", 0.1455, 0, 0.3007], ["Bi", "4i", 0.1742, 0, 0.0172], ["Bi", "8j", 0.0077, 0.3432, 0.8487], ["Bi", "8j", 0.156, 0.1598, 0.6654]], "relaxed_in": "r²SCAN+rVV10", "starting_structure": "a calculated one from the Alexandria database"}, "values": {"sites": {"Au": {"isomer_shift_mm_per_s": null, "quadrupole_splitting_mm_per_s": 0.35, "Vzz_1e21_V_per_m2": 3.27, "asymmetry": 0.23, "Vzz_axis": "at 67° to its shortest bond (to Bi)"}}}, "ground_state": {"method": "r²SCAN+rVV10", "program": "dft", "energy_above_hull_meV_per_atom": 52, "magnetic_order": "none"}, "notes_on_the_results": {"notes": ["The parameters are for atoms at rest. Velocities are for the γ ray of 77.3 keV. The splitting has the sign of eQVzz, for the ground level's tabulated quadrupole moment Q of +547 mb (Stone, IAEA, INDC(NDS)-0833, 2021).", "At Au the isomer shift comes out as +2.79 mm/s.", "At Au, a coarser mesh of k-points changes the quadrupole splitting by 0.04 mm/s.", "By Löwdin's projections in the DFT code, Au's d orbitals hold 9.60 electrons, and dxy + dx²−y² − (dxz + dyz)/2 − dz² is −0.03, with z along the axis of Vzz. These counts move charge from anions to cations, so they compare only between sites with like neighbours, and to about 0.03 electron. A positive imbalance makes Vzz more positive, but uneven p orbitals, which aren't counted, often outweigh it.", "The isomer shift is against a source in Pt, from the density at the nucleus by a straight line that is fitted to the measured shifts of 12 sites. It misses those by nearly a fifth of their range, so the shift isn't given as a value."]}, "run_times": {"this_property": ["r²SCAN+rVV10 single point with electric field gradients (16 atoms, 448 k-points): 1.8 min on 16 vCPUs (Intel Xeon).", "r²SCAN+rVV10 single point with electric field gradients on a coarser k-mesh as a check (16 atoms, 192 k-points): 2.0 min on 4 vCPUs (Intel Xeon).", "r²SCAN+rVV10 single point (16 atoms, 192 k-points): 63 s on 16 vCPUs (Intel Xeon).", "Together these used 53 vCPU-minutes."]}}